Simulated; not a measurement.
{"formula": "ScZr3Zn8", "space_group": "P3m1", "property": "orbital make-up of the electronic states", "method": {"name": "r²SCAN, with Löwdin's projections of the states", "program": "our DFT code", "known_error": "In our tests on 61 crystals, our DFT code and VASP agreed within 0.05 eV on a centre and 1 point on a share nine times in ten, but another choice of orbitals often changes a share by 10 to 60% of itself, and typically moves a centre by 0.1 eV, or by 0.3 for an early metal's d and 0.7 for a metal's p."}, "notes": ["Our DFT code projects the states on free atoms' orbitals, made orthogonal by Löwdin's method, and our own script averages over energy, so counts and shares are approximate.", "A shell's centre is the mean energy of the middle 80% of its filled states, over all its element's atoms, and its marks are the means around their 10% and 90% points. Its count includes its share of the bonds, so a formally empty shell has one too.", "In our tests against measurement (in arXiv:1505.05245 and arXiv:2007.11150), r²SCAN put the d states of Zn and Cd 1.6 to 3.2 eV too high.", "Energies are from the Fermi level, and states are counted down to −17 eV. A shell may have gaps between its marks, so its centre is a mean and needn't be a level. Weight in a distant band can pull a mark far out, and the centre too.", "Densities of states are of both spins, and are converged to about 5%, except beside narrow peaks and in dips. Those at the Fermi level are averaged over about 0.1 eV, so beside a steep edge they take in its tail.", "The rest of the states lies in shells that aren't named, such as most elements' outer s, or in no orbital, as between the atoms. Most metals' empty p shells aren't projected on, so their neighbours' counts and shares take in part of that weight.", "The d shell of Sc is wide enough to take in part of the neighbours' states, so its weight in the filled states and at the Fermi level can be too high.", "The remaining notes are on the crystal's structure and ground state.", "r²SCAN can give a metal moments that are too large, or that the real one lacks, and can choose the wrong order."], "structure": {"cell": {"a": 5.233, "c": 8.4}, "sites": [["Sc", "1a", 0, 0, 0], ["Zr", "1a", 0, 0, 0.373], ["Zr", "1b", "1/3", "2/3", 0.4976], ["Zr", "1b", "1/3", "2/3", 0.8649], ["Zn", "1c", "2/3", "1/3", 0.4317], ["Zn", "1c", "2/3", "1/3", 0.9325], ["Zn", "3d", 0.4959, 0.5041, 0.1824], ["Zn", "3d", 0.8371, 0.1629, 0.684]], "relaxed_in": "r²SCAN", "starting_structure": "a calculated one from the Alexandria database"}, "values": {"filled_shells": {"Sc 3d": {"electrons_per_atom": 2.2, "centre_eV": -1.24, "lower_mark_eV": -5.1, "upper_mark_eV": -0.2}, "Zr 4d": {"electrons_per_atom": 3.6, "centre_eV": -1.55, "lower_mark_eV": -5.2, "upper_mark_eV": -0.3}, "Zn 3d": {"electrons_per_atom": 9.9, "centre_eV": -7.33, "lower_mark_eV": -7.9, "upper_mark_eV": -6.8}}, "states_at_the_fermi_level_per_eV_per_atom": 0.53, "mean_states_per_eV_per_atom_in_ranges_from_the_fermi_level": {"−1.5 to 0 eV": 0.68, "−0.3 to 0 eV": 0.66, "0 to 0.3 eV": 0.44, "0 to 1.5 eV": 0.45}, "shares_at_the_fermi_level_percent": {"Zr 4d": 51, "Sc 3d": 17, "Zn 3d": 2, "the rest": 29}, "states_at_the_fermi_level_per_eV_per_atom_of_its_element": {"Sc 3d": 1.1, "Zr 4d": 1.08, "Zn 3d": 0.014}}, "ground_state": {"method": "r²SCAN", "program": "our DFT code", "energy_above_hull_meV_per_atom": 25, "magnetic_order": "ferromagnetic"}, "notes_on_the_results": {"notes": ["Within 1.5 eV of the Fermi level the density of states, per eV and atom and averaged over about 0.1 eV, is highest (0.83) at −0.85 eV. It stays above half of that from −1.88 to +0.18 eV, which reaches beyond those 1.5 eV. Within 1.5 eV of the Fermi level it is lowest (0.30) at +1.35 eV."]}, "run_times": {"this_property": ["Our DFT code, r²SCAN single point with density of states (12 atoms, 320 k-points, 1,800-point k-mesh for the density of states, spin-polarised): 83 s on 16 vCPUs (AMD EPYC)."]}}